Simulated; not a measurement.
{"formula": "DyZn2", "space_group": "Imma", "property": "surface energy and work function", "of": {"face": "(0 0 1)", "termination": "2 Zn, with Dy at 1.03 Å beneath it as cut"}, "method": {"name": "r²SCAN on a slab", "program": "our DFT code", "known_error": "In our r²SCAN tests, work functions were 0.2 eV too low on average and up to 0.7 (37 faces of 16 crystals), and five elements' mean surface energies within 21% of measurement; compounds' are untested."}, "notes": ["The surface stress is rough: in our test on one face of a metal, it went from 0.8 to 1.9 N/m with the mesh and the thickness.", "The cut breaks 25.6 Dy–Zn (3.08 to 3.09 Å) and 12.8 Zn–Zn (2.55 Å) bonds per nm², for the two new faces together.", "The slab is bare and stoichiometric. A learned potential (PET-OMat) chose its cut and starting positions, from which r²SCAN relaxed it. A reconstruction may have been missed, and no other thickness was tried.", "The remaining notes are on the crystal's structure and ground state.", "Dy is calculated as trivalent, with its 4f electrons held in the core, so their moment and levels are left out. Its PAW file is pslibrary's, regenerated with an added f projector that was set by agreement with VASP."], "caution": "The crystal's structure or ground state is in some doubt; see the notes after the results.", "structure": {"cell": {"a": 4.422, "b": 7.06, "c": 7.497}, "sites": [["Dy", "4e", 0, 0.25, 0.0284], ["Zn", "8h", 0, 0.0433, 0.6659]], "relaxed_in": "r²SCAN", "starting_structure": "a calculated one from the Materials Project", "slab": {"atoms": 24, "thickness_A": 15.0, "surface_cell": {"a": 4.42, "b": 7.06, "gamma": 90.0}}}, "values": {"surface_energy_J_per_m2": 1.49, "work_function_eV": 4.1, "tensile_surface_stress_averaged_over_directions_N_per_m": 0.1, "outer_atoms_move_out_from_slab_middle_A": {"Zn": -0.15}}, "ground_state": {"method": "r²SCAN", "program": "our DFT code", "energy_above_hull_meV_per_atom": 0, "magnetic_order_without_4f_moments": "none"}, "notes_on_the_results": {"notes": ["The remaining notes are on the crystal's structure and ground state.", "Learned potentials relaxed some other structures of this formula and put them higher, and DFT didn't calculate them, so one may still be lower."]}, "run_times": {"this_property": ["The learned potential PET-OMat, first guess at the structure, which DFT may not use (6 atoms): 7 s on 4 vCPUs (Intel Xeon).", "The learned potential PET-OMat, screening and relaxations of candidate slabs, 3 runs (at most 112 atoms): from 40 s (1 face) to 2.0 min (12 faces) on 16 vCPUs, summing to 3.5 min.", "Our DFT code, r²SCAN relaxation in a fixed cell, 4 runs (cell with vacuum): from 16 s (18 atoms, 81 k-points, 4 steps) to 46 s (24 atoms, 49 k-points, 5 steps) on 16 vCPUs, summing to 1.8 min.", "Our DFT code, r²SCAN single point, 7 runs: from 9 s (6 atoms, 13×13×13 k-mesh) to 58 s (24 atoms, 104 k-points, cell with vacuum) on 16 vCPUs, summing to 3.2 min.", "Together these used 2.3 vCPU-hours.", "These runs were for 4 cuts of its faces together."]}}